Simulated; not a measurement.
{"formula": "HfZr2Fe2Pd2As4", "space_group": "Pm", "property": "electric field gradients and quadrupole couplings", "method": {"name": "r²SCAN", "program": "dft", "known_error": "In our tests on 74 crystals, none a known magnet or with a U, 83 quadrupole couplings lay typically 10% from the measured ones, but small ones can be far off, and in four salts with nearly degenerate d orbitals Fe's Mössbauer splittings were mostly 1.6 to 3 times too large."}, "notes": ["The gradients are for atoms at rest. Vzz is the tensor's principal value of largest size. A coupling is the size of eQVzz/h, for the isotope's tabulated quadrupole moment Q (Stone, IAEA, INDC(NDS)-0833, 2021). A site's number counts its element's sites in the structure's order.", "Spin–orbit coupling is left out, which can move the gradients at and beside Hf. In our tests it moved some heavy elements' by next to nothing, and Bi's in Bi₂Se₃ by over half.", "The gradients are those of the magnetic state, whose order, uneven filling of the orbitals or slight distortion can give a site a gradient or an asymmetry that the structure's symmetry forbids. Where it makes a site's atoms differ, the largest is given. An NQR line leaves out the hyperfine field of that order, which would split it.", "The remaining notes are on the crystal's structure and ground state.", "r²SCAN puts the magnetic metals Cr, Fe and Co too low in energy beside many of their compounds, so one that has been made can seem unstable, most of all where that element is among its competing phases.", "r²SCAN can give a metal moments that are too large, or that the real one lacks, and can choose the wrong order."], "caution": "Some of these results are doubtful; see the notes after them.", "values": {"sites": {"Hf": {"Vzz_1e21_V_per_m2": -11.7, "asymmetry": 0.96, "isotope": "177Hf", "quadrupole_coupling_size_MHz": 951, "highest_NQR_line_MHz": 183}, "Zr1": {"Vzz_1e21_V_per_m2": -4.42, "asymmetry": 0.24, "isotope": "91Zr", "quadrupole_coupling_size_MHz": 18.8, "highest_NQR_line_MHz": 5.58}, "Zr2": {"Vzz_1e21_V_per_m2": -2.69, "asymmetry": 0.15, "isotope": "91Zr", "quadrupole_coupling_size_MHz": 11.5, "highest_NQR_line_MHz": 3.42}, "Fe1": {"Vzz_1e21_V_per_m2": 2.5, "asymmetry": 0.49}, "Fe2": {"Vzz_1e21_V_per_m2": -1.76, "asymmetry": 0.25}, "Pd1": {"Vzz_1e21_V_per_m2": null}, "Pd2": {"Vzz_1e21_V_per_m2": null}, "As1": {"Vzz_1e21_V_per_m2": 11.8, "asymmetry": 0.1, "Vzz_axis": "towards a neighbouring Pd", "isotope": "75As", "quadrupole_coupling_size_MHz": 88.8, "highest_NQR_line_MHz": 44.5}, "As2": {"Vzz_1e21_V_per_m2": 7.15, "asymmetry": 0.06, "Vzz_axis": "at 13° to its shortest bond (to Fe)", "isotope": "75As", "quadrupole_coupling_size_MHz": 53.8, "highest_NQR_line_MHz": 26.9}, "As3": {"Vzz_1e21_V_per_m2": 2.66, "asymmetry": 0.75, "Vzz_axis": "at 41° to its shortest bond (to Fe)", "isotope": "75As", "quadrupole_coupling_size_MHz": 20.0, "highest_NQR_line_MHz": 10.9}, "As4": {"Vzz_1e21_V_per_m2": -11.2, "asymmetry": 0.89, "Vzz_axis": "towards a neighbouring Zr", "isotope": "75As", "quadrupole_coupling_size_MHz": 84.4, "highest_NQR_line_MHz": 47.5}}}, "structure": {"cell": {"a": 6.608, "b": 3.839, "c": 7.592, "beta": 88.56}, "sites": [["Hf", "1a", 0, 0, 0], ["Zr", "1b", 0.0873, 0.5, 0.6356], ["Zr", "1b", 0.5822, 0.5, 0.4963], ["Fe", "1a", 0.9293, 0, 0.3616], ["Fe", "1b", 0.1478, 0.5, 0.2767], ["Pd", "1a", 0.3841, 0, 0.7576], ["Pd", "1b", 0.6855, 0.5, 0.8805], ["As", "1a", 0.3046, 0, 0.4181], ["As", "1a", 0.7955, 0, 0.6749], ["As", "1b", 0.2919, 0.5, 0.9694], ["As", "1b", 0.7804, 0.5, 0.194]], "relaxed_in": "r²SCAN", "starting_structure": "a calculated one from the Open Quantum Materials Database"}, "ground_state": {"method": "r²SCAN", "program": "dft", "energy_above_hull_meV_per_atom": 53, "magnetic_order": "ferromagnetic"}, "notes_on_the_results": {"notes": ["In 10²¹ V/m², Vzz comes out as +2.26 (asymmetry 0.25) at Pd1 and −3.06 (asymmetry 0.52) at Pd2. That isn't given as a value, since it's what is left of large parts that cancel, on which our codes have disagreed.", "By Löwdin's projections, As1's p orbital along the axis of Vzz holds 1.22 electrons, and the two across it 1.33 each on average; As2's p orbital along the axis of Vzz holds 1.29 electrons, and the two across it 1.31 each on average; As4's p orbital along the axis of Vzz holds 1.34 electrons, and the two across it 1.25 each on average. These counts move charge from anions to cations, so they compare only between sites with like neighbours, and to about 0.03 electron. In our tests an imbalance of under 0.2 electron followed the gradient poorly.", "At Hf, Zr1, Zr2, Fe1 and Fe2, a coarser mesh of k-points may change the gradient by up to a quarter, or by 0.04 × 10²¹ V/m² where it is small.", "Where the asymmetry is near 1, Vzz's sign and axis say little."]}, "run_times": {"this_property": ["r²SCAN single point with electric field gradients, 2 runs (11 atoms, spin-polarised): 1.9 min (480 k-points) and 3.3 min (924 k-points) on 16 vCPUs (AMD EPYC).", "r²SCAN single point (11 atoms, 480 k-points, spin-polarised): 2.3 min on 16 vCPUs (AMD EPYC).", "Together these used 2.0 vCPU-hours."]}}